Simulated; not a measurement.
{"formula": "CuSbTe3", "space_group": "P2_1/m", "property": "relaxed structure and formation energy", "method": {"name": "r²SCAN+rVV10", "program": "dft", "known_error": "On layered crystals in our tests, it missed measured formation enthalpies by 0.08 eV per atom and volumes by 1.9% on average. Its competing phases and elements may have used any of our builds. Put on one zero, their energies agreed within 0.13 meV per atom in nine of ten, but about one magnetic run in fifty ended in another state."}, "notes": ["DFT took every step of the relaxation. No distortion of lower symmetry was looked for, except any that an order of spins or orbitals brings, so the crystal may be unstable against one.", "The values with spin–orbit coupling rest on a further run, with no atom moved. All the others leave it out.", "The hull is built from a list of measured and predicted phases of these elements, in the same method. Most of those were relaxed by a learned potential and then loosely by DFT, which in a few left the potential's cell as it was.", "In our tests the cohesive energies of 22 transition metals missed by 0.4 eV per atom on average, and a compound carries its elements' errors in proportion.", "The states at the Fermi level are averaged over about 0.1 eV.", "A label such as Te1 counts that element's sites, in the structure's order.", "The formation energy is relative to fcc Cu, rhombohedral Sb and trigonal Te.", "Our list of phases has no other structure of this formula, so none was compared."], "caution": "Some of these results are doubtful; see the notes after them.", "structure": {"cell": {"a": 7.529, "b": 3.99, "c": 9.499, "beta": 93.05}, "sites": [["Cu", "2e", 0.141, 0.25, 0.0909], ["Sb", "2e", 0.5766, 0.25, 0.319], ["Te", "2e", 0.0362, 0.25, 0.8129], ["Te", "2e", 0.2622, 0.25, 0.4855], ["Te", "2e", 0.6354, 0.25, 0.9032]], "relaxed_in": "r²SCAN+rVV10", "before_relaxation": {"source": "a calculated one from the Alexandria database", "space_group": "P2_1/m", "cell": {"a": 7.727, "b": 4.046, "c": 9.479, "beta": 91.98}, "sites": [["Cu", "2e", 0.1433, 0.25, 0.0907], ["Sb", "2e", 0.5717, 0.25, 0.3146], ["Te", "2e", 0.0336, 0.25, 0.813], ["Te", "2e", 0.2668, 0.25, 0.4925], ["Te", "2e", 0.6365, 0.25, 0.907]]}}, "values": {"formation_energy_eV_per_atom": -0.003, "energy_above_hull_meV_per_atom": 89, "cohesive_energy_eV_per_atom": 2.89, "band_gap_eV": 0.0, "states_at_fermi_level_per_eV_per_atom": 0.36, "unenhanced_sommerfeld_coefficient_mJ_per_K2_per_mol_of_atoms": 0.86, "density_g_per_cm3": 6.62, "volume_Å3_per_atom": 28.49, "magnetic_order": "none", "formation_energy_with_spin_orbit_eV_per_atom": -0.001, "band_gap_with_spin_orbit_eV": 0.0, "states_at_fermi_level_with_spin_orbit_per_eV_per_atom": 0.35, "dimensions_of_bonding": 2, "is_polar": false, "nearest_neighbours_Å": {"Cu–Te": 2.59, "Sb–Te": 2.92}, "neighbours": {"Cu": "5 Te (2 at 2.59, 2 at 2.61 and 1 at 2.71 Å) [distorted CuTe₅ square pyramid]", "Sb": "5 Te (1 at 2.92, 2 at 2.94 and 2 at 3.26 Å) [2 more Te at 3.80 Å]", "Te1": "3 Cu (2 at 2.59 and 1 at 2.71 Å) and 1 Te at 3.18 Å", "Te2": "3 Sb (1 at 2.92 and 2 at 2.94 Å)", "Te3": "2 Cu at 2.61 Å (100° apart), 1 Te at 3.18 Å and 2 Sb at 3.26 Å"}, "shortest_distances_of_other_pairs_Å": {"Cu–Cu": 3.33, "Cu–Sb": 3.83, "Sb–Sb": 3.99}, "lowest_mixture_of_other_formulas": [{"formula": "Sb2Te3", "space_group": "R-3m", "share_of_atoms": 0.5, "formation_energy_eV_per_atom": -0.128, "structure_is_from": "the Materials Project"}, {"formula": "CuTe", "space_group": "Pmmn", "share_of_atoms": 0.4, "formation_energy_eV_per_atom": -0.069, "structure_is_from": "the Materials Project"}, {"formula": "Te", "share_of_atoms": 0.1}], "energy_above_that_mixture_meV_per_atom": 89, "lower_form_from_a_second_start": {"space_group": "P2_1/m", "cell": {"a": 6.371, "b": 4.067, "c": 11.009, "beta": 99.91}, "sites": [["Cu", "2e", 0.1347, 0.25, 0.0889], ["Sb", "2e", 0.6097, 0.25, 0.3569], ["Te", "2e", 0.0843, 0.25, 0.8455], ["Te", "2e", 0.2199, 0.25, 0.4506], ["Te", "2e", 0.5873, 0.25, 0.8512]]}}, "notes_on_the_results": {"notes": ["Through its 5 Te, Cu shares edges with 4 Cu and 1 Sb, and corners with 2 Sb. Through its 5 Te, Sb shares edges with 1 Cu and 4 Sb, and corners with 2 Cu.", "The strongest bonds, judged by their lengths, form layers, and the shortest contact between those is Te–Te at 3.45 Å.", "Started from a learned potential's guess instead, DFT relaxes the crystal into another form, with space group P2_1/m and 28.09 Å³ per atom, which is 21 meV per atom lower, and which the energy above the hull doesn't count.", "Neighbours in that form: Cu has 5 Te (3 at 2.64 and 2 at 2.70 Å) and 2 Cu at 3.12 Å [distorted CuTe₅ square pyramid]. Sb has 5 Te (1 at 2.85, 2 at 3.00 and 2 at 3.16 Å) [SbTe₅ square pyramid]. Te1 has 3 Cu at 2.64 Å and 2 Te at 3.18 and 3.19 Å. Te2 has 3 Sb (1 at 2.85 and 2 at 3.00 Å). Te3 has 2 Cu at 2.70 Å (98° apart), 2 Sb at 3.16 Å and 2 Te at 3.18 and 3.19 Å. The shortest Cu–Sb distance is 3.85 Å.", "The other values and the later notes are of the crystal, and not of that form.", "No lower state came from starting with parallel or opposed spins."]}, "run_times": {"relaxation_and_ground_state": ["The learned potential PET-MAD, first guess at the structure, which DFT may not use (10 atoms): 11 s on 4 vCPUs (AMD EPYC).", "r²SCAN+rVV10 single point, 6 runs (10 atoms): from 19 s (126 k-points, light settings) to 27 s (36 k-points, spin-polarised) on 4 vCPUs (Intel Xeon), summing to 2.3 min.", "r²SCAN+rVV10 single point, 20 runs (light settings): from 4 s (10 atoms, 140 k-points) to 38 s (20 atoms, 72 k-points, spin-polarised) on 16 vCPUs, summing to 4.7 min.", "r²SCAN+rVV10 relaxation, 7 runs (10 atoms): from 11 s (150 k-points, 3 steps) to 32 s (150 k-points, 9 steps) on 16 vCPUs, summing to 2.0 min.", "r²SCAN+rVV10 single point with band energies (10 atoms, 168 k-points, bands at 252 k-points): 21 s on 16 vCPUs (Intel Xeon).", "r²SCAN+rVV10 single point with density of states (10 atoms, 72 k-points, 576-point k-mesh for the density of states): 15 s on 16 vCPUs (Intel Xeon).", "r²SCAN+rVV10+SOC single point with density of states (10 atoms, 72 k-points, 576-point k-mesh for the density of states): 24 s on 16 vCPUs (AMD EPYC).", "Together these used 2.2 vCPU-hours."]}}